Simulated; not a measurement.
{"formula": "Sr2IrCu", "space_group": "R3m", "property": "Mössbauer parameters", "of": {"nucleus": "193Ir"}, "method": {"name": "r²SCAN+rVV10", "program": "dft", "known_error": "These runs use's own PAW data, which differ from the ground state's."}, "notes": ["Spin–orbit coupling is left out, which can move the gradients at and beside Ir. In our tests it moved some heavy elements' by next to nothing, and Bi's in Bi₂Se₃ by over half."], "values": {"sites": {"Ir": {"isomer_shift_mm_per_s": 1.76, "quadrupole_splitting_mm_per_s": 2.27, "Vzz_1e21_V_per_m2": 14.7, "asymmetry": 0, "Vzz_axis": "along c"}}}, "structure": {"cell": {"a": 4.248, "c": 23.401}, "sites": [["Sr", "3a", 0, 0, 0], ["Sr", "3a", 0, 0, 0.1667], ["Ir", "3a", 0, 0, 0.4166], ["Cu", "3a", 0, 0, 0.7501]], "relaxed_in": "r²SCAN+rVV10", "starting_structure": "a calculated one from the Alexandria database"}, "ground_state": {"method": "r²SCAN+rVV10", "program": "dft", "energy_above_hull_meV_per_atom": 18, "magnetic_order": "none"}, "notes_on_the_results": {"notes": ["The parameters are for atoms at rest. Velocities are for the γ ray of 73 keV. The splitting has the sign of eQVzz, for the ground level's tabulated quadrupole moment Q of +751 mb (Stone, IAEA, INDC(NDS)-0833, 2021).", "By Löwdin's projections in the DFT code, Ir's d orbitals hold 8.36 electrons, and dxy + dx²−y² − (dxz + dyz)/2 − dz² is −0.16, with z along the axis of Vzz. These counts move charge from anions to cations, so they compare only between sites with like neighbours, and to about 0.03 electron. A positive imbalance makes Vzz more positive, but uneven p orbitals, which aren't counted, often outweigh it.", "The isomer shift is against Ir metal, from the density at the nucleus by a straight line that is fitted to the measured shifts of 7 sites. So few sites make the known error itself unsure, and five of them are complex ions, which we calculated in salts of our own choice."]}, "run_times": {"this_property": ["r²SCAN+rVV10 single point with electric field gradients (4 atoms, 8,788 k-points): 4.8 min on 4 vCPUs (Intel Xeon).", "r²SCAN+rVV10 single point with electric field gradients on a coarser k-mesh as a check (4 atoms, 4,000 k-points): 2.4 min on 4 vCPUs (Intel Xeon).", "r²SCAN+rVV10 single point (4 atoms, 2,048 k-points): 41 s on 4 vCPUs (AMD EPYC).", "Together these used 32 vCPU-minutes."]}}